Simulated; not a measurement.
{"formula": "La3Si6N11", "space_group": "P4bm", "property": "Raman spectrum", "method": {"name": "harmonic modes at Γ, from force constants, Born charges and Raman tensors by perturbation theory in r²SCAN, with Placzek's formula for a powder's areas at 532 nm and 300 K, off resonance", "program": "The DFT code, with our own scripts for the modes, their symmetries and their areas", "known_error": "In our tests on 40 insulators, half of 110 measured Raman lines were met within 1.4%, and nine in ten within 7%; the line of largest area was the one that is measured strongest in 8 of 10 crystals (whose spectra we took from memory), and no efficiency was set against a measured one."}, "notes": ["Strongest means of largest area. Widths aren't calculated, and a narrow line may stand taller.", "Only a few kinds of bond are examined in naming a mode's motion, so it may also stretch others.", "The remaining notes are on the crystal's structure and ground state.", "The gap in r²SCAN is typically 20 to 30% too narrow, by our tests."], "caution": "Some of these results are doubtful; see the notes after them.", "values": {"lines_allowed_by_symmetry": 74, "strongest_line_cm-1": 174, "strongest_line_percent_of_area": 21, "strongest_line_efficiency_1e-9_per_cm_per_sr": 93, "total_efficiency_1e-9_per_cm_per_sr": 430, "lines": [{"frequency_cm-1": 76, "symmetry": "E", "area_percent_of_strongest": 1, "kinetic_energy_and_motion": "La 92%"}, {"frequency_cm-1": 82, "symmetry": "B2", "area_percent_of_strongest": 10, "kinetic_energy_and_motion": "La 96%"}, {"frequency_cm-1": 99, "symmetry": "A1", "area_percent_of_strongest": 4, "kinetic_energy_and_motion": "La 91%"}, {"frequency_cm-1": 112, "symmetry": "B1", "area_percent_of_strongest": 6, "kinetic_energy_and_motion": "La 85%"}, {"frequency_cm-1": 115, "symmetry": "E", "area_percent_of_strongest": 3, "kinetic_energy_and_motion": "La 90%"}, {"frequency_cm-1": 144, "symmetry": "A1", "area_percent_of_strongest": 13, "kinetic_energy_and_motion": "La 91%"}, {"frequency_cm-1": 155, "symmetry": "E", "area_percent_of_strongest": 5, "kinetic_energy_and_motion": "La 90%"}, {"frequency_cm-1": 166, "symmetry": "E", "area_percent_of_strongest": 10, "kinetic_energy_and_motion": "La 61%, N 21%, Si 17%"}, {"frequency_cm-1": 174, "symmetry": "A1", "area_percent_of_strongest": 100, "kinetic_energy_and_motion": "La 48%, Si 27%, N 25%"}, {"frequency_cm-1": 182, "symmetry": "B2", "area_percent_of_strongest": "<1", "kinetic_energy_and_motion": "La 96%"}, {"frequency_cm-1": 191, "symmetry": "B1", "area_percent_of_strongest": "<1", "kinetic_energy_and_motion": "N 80%"}, {"frequency_cm-1": 193, "symmetry": "E", "area_percent_of_strongest": 8, "kinetic_energy_and_motion": "N 41%, Si 33%, La 26%"}, {"frequency_cm-1": 198, "symmetry": "E", "area_percent_of_strongest": 2, "kinetic_energy_and_motion": "La 58%, Si 21%, N 21%"}, {"frequency_cm-1": 211, "symmetry": "B2", "area_percent_of_strongest": "<1", "kinetic_energy_and_motion": "N 50%, Si 47%"}, {"frequency_cm-1": 219, "symmetry": "A1", "area_percent_of_strongest": 66, "kinetic_energy_and_motion": "N 58%, Si 35%"}, {"frequency_cm-1": 229, "symmetry": "B1", "area_percent_of_strongest": 8, "kinetic_energy_and_motion": "N 62%, Si 33%"}, {"frequency_cm-1": 241, "symmetry": "E", "area_percent_of_strongest": "<1", "kinetic_energy_and_motion": "N 53%, Si 37%"}, {"frequency_cm-1": 251, "symmetry": "B2", "area_percent_of_strongest": "<1", "kinetic_energy_and_motion": "N 84%"}, {"frequency_cm-1": 261, "symmetry": "E", "area_percent_of_strongest": 6, "kinetic_energy_and_motion": "N 74%, Si 20%"}, {"frequency_cm-1": 278, "symmetry": "A1", "area_percent_of_strongest": 23, "kinetic_energy_and_motion": "N 80%, Si 17%"}, {"frequency_cm-1": 285, "symmetry": "B2", "area_percent_of_strongest": "<1", "kinetic_energy_and_motion": "N 84%, Si 16%"}, {"frequency_cm-1": 288, "symmetry": "B1", "area_percent_of_strongest": 3, "kinetic_energy_and_motion": "N 60%, Si 40%"}, {"frequency_cm-1": 301, "symmetry": "E", "area_percent_of_strongest": 25, "kinetic_energy_and_motion": "N 68%, Si 31%"}, {"frequency_cm-1": 314, "symmetry": "E", "area_percent_of_strongest": "<1", "kinetic_energy_and_motion": "N 58%, Si 41%"}, {"frequency_cm-1": 348, "symmetry": "B2", "area_percent_of_strongest": "<1", "kinetic_energy_and_motion": "N 61%, Si 38%"}, {"frequency_cm-1": 358, "symmetry": "E", "area_percent_of_strongest": 18, "kinetic_energy_and_motion": "N 59%, Si 39%"}, {"frequency_cm-1": 398, "symmetry": "B2", "area_percent_of_strongest": 2, "kinetic_energy_and_motion": "N 69%, Si 30%"}, {"frequency_cm-1": 399, "symmetry": "E", "area_percent_of_strongest": 4, "kinetic_energy_and_motion": "N 88%"}, {"frequency_cm-1": 406, "symmetry": "A1", "area_percent_of_strongest": 16, "kinetic_energy_and_motion": "N 91%"}, {"frequency_cm-1": 417, "symmetry": "B1", "area_percent_of_strongest": 10, "kinetic_energy_and_motion": "N 54%, Si 46%"}, {"frequency_cm-1": 419, "symmetry": "E", "area_percent_of_strongest": "<1", "kinetic_energy_and_motion": "N 71%, Si 27%"}, {"frequency_cm-1": 438, "symmetry": "B1", "area_percent_of_strongest": 1, "kinetic_energy_and_motion": "Si 83%, N 16%"}, {"frequency_cm-1": 439, "symmetry": "E", "area_percent_of_strongest": 2, "kinetic_energy_and_motion": "N 61%, Si 38%"}, {"frequency_cm-1": 445, "symmetry": "A1", "area_percent_of_strongest": 5, "kinetic_energy_and_motion": "N 69%, Si 31%"}, {"frequency_cm-1": 469, "symmetry": "A1", "area_percent_of_strongest": 4, "kinetic_energy_and_motion": "N 59%, Si 41%"}, {"frequency_cm-1": 473, "symmetry": "E", "area_percent_of_strongest": 1, "kinetic_energy_and_motion": "N 50%, Si 50%"}, {"frequency_cm-1": 480, "symmetry": "B2", "area_percent_of_strongest": 2, "kinetic_energy_and_motion": "N 93%"}, {"frequency_cm-1": 484, "symmetry": "E", "area_percent_of_strongest": 9, "kinetic_energy_and_motion": "N 66%, Si 34%"}, {"frequency_cm-1": 484, "symmetry": "B1", "area_percent_of_strongest": 4, "kinetic_energy_and_motion": "N 95%"}, {"frequency_cm-1": 506, "symmetry": "B2", "area_percent_of_strongest": 2, "kinetic_energy_and_motion": "N 53%, Si 46%"}, {"frequency_cm-1": 518, "symmetry": "E", "area_percent_of_strongest": 4, "kinetic_energy_and_motion": "N 54%, Si 45%"}, {"frequency_cm-1": 540, "symmetry": "A1", "area_percent_of_strongest": 3, "kinetic_energy_and_motion": "N 55%, Si 45%"}, {"frequency_cm-1": 545, "symmetry": "E", "area_percent_of_strongest": 8, "kinetic_energy_and_motion": "N 74%, Si 26%"}, {"frequency_cm-1": 554, "symmetry": "B2", "area_percent_of_strongest": 1, "kinetic_energy_and_motion": "Si 63%, N 37%"}, {"frequency_cm-1": 561, "symmetry": "A1", "area_percent_of_strongest": 1, "kinetic_energy_and_motion": "N 77%, Si 23%"}, {"frequency_cm-1": 567, "symmetry": "E", "area_percent_of_strongest": "<1", "kinetic_energy_and_motion": "Si 58%, N 42%"}, {"frequency_cm-1": 617, "symmetry": "E", "area_percent_of_strongest": 4, "kinetic_energy_and_motion": "Si 60%, N 39%"}, {"frequency_cm-1": 633, "symmetry": "A1", "area_percent_of_strongest": 9, "kinetic_energy_and_motion": "Si 53%, N 46%"}, {"frequency_cm-1": 637, "symmetry": "B2", "area_percent_of_strongest": 20, "kinetic_energy_and_motion": "Si 78%, N 22%"}, {"frequency_cm-1": 638, "symmetry": "B1", "area_percent_of_strongest": "<1", "kinetic_energy_and_motion": "Si 75%, N 25%; stretches Si–N"}, {"frequency_cm-1": 641, "symmetry": "E", "area_percent_of_strongest": 1, "kinetic_energy_and_motion": "N 50%, Si 49%"}, {"frequency_cm-1": 671, "symmetry": "A1", "area_percent_of_strongest": 5, "kinetic_energy_and_motion": "Si 82%, N 17%"}, {"frequency_cm-1": 687, "symmetry": "B1", "area_percent_of_strongest": "<1", "kinetic_energy_and_motion": "N 53%, Si 46%; stretches Si–N"}, {"frequency_cm-1": 702, "symmetry": "E", "area_percent_of_strongest": "<1", "kinetic_energy_and_motion": "Si 52%, N 48%; stretches Si–N"}, {"frequency_cm-1": 703, "symmetry": "B2", "area_percent_of_strongest": 7, "kinetic_energy_and_motion": "Si 60%, N 40%; stretches Si–N"}, {"frequency_cm-1": 704, "symmetry": "E", "area_percent_of_strongest": "<1", "kinetic_energy_and_motion": "Si 53%, N 47%; stretches Si–N"}, {"frequency_cm-1": 745, "symmetry": "B2", "area_percent_of_strongest": "<1", "kinetic_energy_and_motion": "N 52%, Si 48%; stretches Si–N"}, {"frequency_cm-1": 751, "symmetry": "A1", "area_percent_of_strongest": 6, "kinetic_energy_and_motion": "Si 51%, N 49%; stretches Si–N"}, {"frequency_cm-1": 813, "symmetry": "B1", "area_percent_of_strongest": 1, "kinetic_energy_and_motion": "N 72%, Si 28%; stretches Si–N"}, {"frequency_cm-1": 828, "symmetry": "E", "area_percent_of_strongest": "<1", "kinetic_energy_and_motion": "N 76%, Si 24%; stretches Si–N"}, {"frequency_cm-1": 845, "symmetry": "A1", "area_percent_of_strongest": "<1", "kinetic_energy_and_motion": "N 82%, Si 18%; stretches Si–N"}, {"frequency_cm-1": 852, "symmetry": "E", "area_percent_of_strongest": "<1", "kinetic_energy_and_motion": "N 84%, Si 16%; stretches Si–N"}, {"frequency_cm-1": 855, "symmetry": "B2", "area_percent_of_strongest": 1, "kinetic_energy_and_motion": "N 82%, Si 18%; stretches Si–N"}, {"frequency_cm-1": 922, "symmetry": "B1", "area_percent_of_strongest": 5, "kinetic_energy_and_motion": "N 82%, Si 18%; stretches Si–N"}, {"frequency_cm-1": 927, "symmetry": "A1", "area_percent_of_strongest": 1, "kinetic_energy_and_motion": "N 83%, Si 17%; stretches Si–N"}, {"frequency_cm-1": 928, "symmetry": "E", "area_percent_of_strongest": "<1", "kinetic_energy_and_motion": "N 81%, Si 19%; stretches Si–N"}, {"frequency_cm-1": 938, "symmetry": "E", "area_percent_of_strongest": "<1", "kinetic_energy_and_motion": "N 86%; stretches Si–N"}, {"frequency_cm-1": 960, "symmetry": "B2", "area_percent_of_strongest": "<1", "kinetic_energy_and_motion": "N 85%; stretches Si–N"}, {"frequency_cm-1": 978, "symmetry": "A1", "area_percent_of_strongest": 5, "kinetic_energy_and_motion": "N 82%, Si 17%; stretches Si–N"}, {"frequency_cm-1": 980, "symmetry": "E", "area_percent_of_strongest": "<1", "kinetic_energy_and_motion": "N 86%; stretches Si–N"}, {"frequency_cm-1": 988, "symmetry": "B1", "area_percent_of_strongest": "<1", "kinetic_energy_and_motion": "N 91%; stretches Si–N"}, {"frequency_cm-1": 1000, "symmetry": "E", "area_percent_of_strongest": "<1", "kinetic_energy_and_motion": "N 83%, Si 17%; stretches Si–N"}, {"frequency_cm-1": 1033, "symmetry": "B2", "area_percent_of_strongest": "<1", "kinetic_energy_and_motion": "N 82%, Si 18%; stretches Si–N"}, {"frequency_cm-1": 1144, "symmetry": "E", "area_percent_of_strongest": "<1", "kinetic_energy_and_motion": "N 83%, Si 17%; stretches Si–N"}], "optical_modes_by_where_symmetry_allows_them": {"Raman": "12B1 + 16B2", "Raman and infrared": "16A1 + 30E", "neither Raman nor infrared": "13A2"}, "mean_electronic_permittivity": 5.12}, "structure": {"cell": {"a": 10.197, "c": 4.85}, "sites": [["La", "2a", 0, 0, 0], ["La", "4c", 0.181, 0.681, 0.0132], ["Si", "4c", 0.3833, 0.8833, 0.0442], ["Si", "8d", 0.0783, 0.2094, 0.5344], ["N", "2b", 0.5, 0, 0.0696], ["N", "4c", 0.3463, 0.8463, 0.6981], ["N", "8d", 0.0744, 0.233, 0.1817], ["N", "8d", 0.0799, 0.822, 0.6406]], "relaxed_in": "r²SCAN", "starting_structure": "a measured one from the Crystallography Open Database"}, "ground_state": {"method": "r²SCAN", "program": "dft", "energy_above_hull_meV_per_atom": 0, "magnetic_order": "none"}, "notes_on_the_results": {"notes": ["The line at 219 cm⁻¹ is 66% as strong as the strongest, so the calculation's error could make them change places.", "In the vibration at 174 cm⁻¹, with the largest move of an atom taken as 0.1 Å, the first-order changes of length include −0.01 to +0.02 Å for Si–N (1.69 to 1.78 Å long, and changing most at 1.76) and −0.07 to +0.03 Å for La–N (2.53 to 2.87 Å long, and changing most at 2.64).", "For the three strongest lines, the sites with at least 15% of the kinetic energy are: La1 (40%) and Si1 (18%) in the A1 line at 174 cm⁻¹; Si2 (34%), N2 (26%) and N1 (17%) in the A1 line at 219 cm⁻¹; N3 (37%), N4 (26%) and Si2 (16%) in the E line at 301 cm⁻¹. An element's sites are numbered in the structure's order.", "Polar modes are given at their transverse frequencies, with only the Raman area that is scattered within about 15 cm⁻¹ of those. Their longitudinal and oblique waves scatter at other frequencies, up to 1163 cm⁻¹, and are left out of the lines, the total and the shares.", "A separate calculation of its harmonic spectrum, by frozen waves, found no imaginary mode at its own wavevectors."]}, "run_times": {"this_property": ["r²SCAN DFPT Γ-point phonons, permittivity and Born charges with their ground state (40 atoms, 24 k-points, further k-points of its own for the field's response): 2.2 min on 16 vCPUs (AMD EPYC).", "r²SCAN DFPT Raman tensors and χ⁽²⁾ with their ground state (40 atoms, 16 k-points, further k-points of its own for the field's response): 2.4 min on 16 vCPUs (AMD EPYC).", "Together these used 73 vCPU-minutes."]}}